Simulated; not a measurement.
{"formula": "ScV2O4", "space_group": "I4_1/amd", "property": "phonon-limited electrical resistivity", "method": {"name": "An attempt at harmonic phonons and their coupling to each spin's electrons by linear response in PBEsol, without spin–orbit coupling, and then at the Boltzmann equation with the spins held as they came out, whose result our own script scales to the converged plasma energies", "program": "dft"}, "notes": ["Magnons and disorder of the spins are left out. They add to the resistivity and mix the two spins' currents, the more so the nearer the ordering temperature is, which isn't calculated here.", "These numbers are for spins that are held in order, which can itself make directions differ. If the real crystal orders only below 300 K, or not at all, then at 300 K its current isn't polarised, and any disordered moments may scatter more than the phonons do.", "It's in PBEsol since we don't run r²SCAN's linear response on magnets.", "The remaining notes are on the crystal's structure and ground state.", "Without a U, r²SCAN can turn an insulating oxide or halide with moments into a metal.", "r²SCAN can give a metal moments that are too large, or that the real one lacks, and can choose the wrong order."], "caution": "Some of these results are doubtful; see the notes after them.", "structure": {"origin_choice": 2, "cell": {"a": 5.984, "c": 8.796}, "sites": [["Sc", "4a", 0, 0.75, 0.125], ["V", "8d", 0, 0, 0.5], ["O", "16h", 0, 0.0138, 0.2616]], "relaxed_in": "r²SCAN", "starting_structure": "a calculated one from the Open Quantum Materials Database"}, "values": {"resistivity_300K_microohm_cm": null}, "ground_state": {"method": "r²SCAN", "program": "dft", "energy_above_hull_meV_per_atom": 34, "magnetic_order": "antiferromagnetic"}, "notes_on_the_results": {"notes": ["No value is given. Its electrons' mean free path would be only a few atomic spacings, where the Boltzmann equation fails.", "The run's numbers follow all the same. They may be far off.", "The DFT code relaxed the crystal again in PBEsol, starting from the ground state's magnetic order, where its volume is 2.8% smaller and its cell's proportions change by 2%. The moments within its atoms' spheres are 11% below the ground state's. Linear response gave its harmonic phonons and their coupling to each spin's electrons, on a mesh that stands for a supercell 12 Å wide.", "With the spins held as they came out, the Boltzmann equation gives a perfect crystal 414 μΩ cm from phonons at 300 K, as the inverse of its mean conductivity. It is 297 along a, 293 along b and 2146 along c. The mean free path, weighted by the current, comes out at 0.876 nm, far over the 0.264 that λ_tr and the carriers' speeds give, so it isn't among the values. A few carriers with next to nowhere to scatter to probably swamp its mean, and may make the resistivity too low. The main carriers' path is so short that a real crystal's resistivity would begin to saturate.", "Carriers, in PBEsol: those of one spin have a plasma energy of 1.27 eV and 0.38 states per eV per atom, with λ = 0.70 and λ_tr = 2.15. Those of the other have a plasma energy of 1.27 eV and 0.38 states per eV per atom, with λ = 0.72 and λ_tr = 2.24. λ_tr counts each collision by how much it turns the current.", "By Ziman's formula, each spin's conductivity goes as its plasma energy squared over λ_tr. If only phonons scatter, and no collision flips a spin, the current's spin polarisation is then 2% in size in the mean over directions, and up to 75% along the best one. It has no sign, since neither spin is clearly the majority.", "By Drude's formula, the resistivity is scaled from the plasma energies on the Fermi surface's mesh to the converged ones. On half as many points along each axis of that mesh, it differs by up to 8%. For any spin that carries much of the current, the full mesh's density of states is within 3% of the converged one. The phonons' own mesh wasn't refined."], "on_the_method": {"known_error": "It leaves out magnons and disorder of the spins, and in our tests it gave 0.24 to 0.79 times the measured resistivities of seven magnets that are ordered at 300 K, and Fe's current a polarisation of 21%, against 77% measured in a film (arXiv:2412.20531). Those runs had passed the checks that this one failed."}}, "run_times": {"this_property": ["PBEsol single point (14 atoms, 75 k-points, spin-polarised): 10 s on 4 vCPUs (Intel Xeon).", "PBEsol single point (14 atoms, 600 k-points, spin-polarised): 12 s on 16 vCPUs (Intel Xeon).", "PBEsol relaxation (14 atoms, 245 k-points, spin-polarised, 7 steps): 16 s on 16 vCPUs (Intel Xeon).", "PBEsol DFPT electron–phonon coupling with its ground state and Boltzmann resistivity (14 atoms, 6×6×6 k-mesh, 2×2×2 q-mesh, 14×14×14 fine k- and q-mesh, spin-polarised): 53 min on 60 vCPUs (Intel Xeon).", "Together these used 53 vCPU-hours."]}}